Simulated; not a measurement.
{"reaction": "Ti(NMe2)2(OH)2 → Ti(NMe2)(OH)2 + NMe2", "what": "Loss of NMe2 from bis(dimethylamido)dihydroxotitanium as a radical, in the gas", "ligands": {"NMe2": "dimethylamido", "OH": "hydroxo"}, "about": "Each species is calculated as one uncharged molecule in vacuum, in its lowest form found, whatever its form in a real solid, liquid or vapour. Molecules are chosen to fill series, and some have never been made.", "series": ["Loss of NMe2 from M(NMe2)2(OH)2 as a radical, in the gas", "Loss of X from Ti(OH)2X2 as a radical, in the gas", "Loss of NMe2 from Ti(NMe2)2Z2 as a radical, in the gas", "Loss of NMe2 from Ti(NMe2)ₙ(OH)₄₋ₙ as a radical, in the gas"], "method": {"program": "The DFT code, in Gaussian basis sets, with all electrons and scalar relativity (X2C).", "structures": "Shapes, conformers and spins were searched with the learned potential OrbMol-v2. The lowest few of each spin were then relaxed in PBE0-D3(BJ), which also gave the harmonic vibrations. That used x2c-TZVPPall on C and H, and the energies' basis on other atoms.", "energies": "Single points on those structures, each with a search for lower electronic states, in x2c-TZVPPall (quadruple zeta from K on) with added diffuse functions, and with no counterpoise correction. Open shells are unrestricted, and so is a singlet where that lowers it. Each species has the spin that is lowest in ωB97M-V, which is the main method. ωB97M(2) is a double hybrid. Its second-order term can fail badly for a partly filled d shell, above all in the first row.", "CCSD(T)": "On restricted Hartree–Fock orbitals, in x2c-TZVPPall, plus MP2's change on going to x2c-QZVPPall with added diffuse functions. Hf to Hg instead have cc-pwCVTZ-PP and cc-pwCVQZ-PP, with core potentials. The valence is correlated, with any shells just under it, and the rest is frozen. It isn't extrapolated to a complete basis.", "thermal_terms": "An ideal gas at 1 bar, of rigid rotors with PBE0-D3(BJ)'s unscaled harmonic vibrations. The entropy of modes under about 100 cm⁻¹ is damped by Grimme's formula. Only one conformer counts, so entropies and free energies of floppy molecules are rough. All the methods share these terms, and the spin–orbit shift.", "charges_and_bond_orders": "Intrinsic charges and spin populations come from the DFT code's own form of intrinsic atomic orbitals, and bond orders are Wiberg–Mayer indices in similar orbitals.", "spin_orbit_coupling": "Only degenerate radicals' first-order lowering is counted, from their PBE0 orbitals, or for a free atom from the DFT code's built-in PBE atom."}, "check_against_measurements": "This reaction counts as unchecked, as the check had too few cases like it. On 30 measured transition metals' bond enthalpies (nearly all to F, Cl or methyl, and none of them to Zr or Hf), ωB97M-V is off by a mean of 18 kJ/mol (4.8%), and passes the marks that were set beforehand.", "check_of_the_search": "Of 139 random reactions that were searched again, with 2.5 times the effort and other random starts, 0 of 263 species and 2 of 32 saddles came out over 4 kJ/mol lower. The largest fall in a barrier was 41 kJ/mol (13%). The reaction enthalpies moved by a mean of 0.1 kJ/mol (0.04%). That leaves out 1 whose repeat hadn't ended.", "doubts": ["Some of these results are doubtful; see the notes after them."], "products_less_reactants": {"enthalpy_at_298_K_kJ_per_mol": {"ωB97M-V": 284.0, "PBE0-D3(BJ)": 287.4, "r²SCAN-D4": 300.0, "ωB97M(2)": 306.7, "CCSD(T)": 315.1}, "agreement": "The 5 values agree on its sign. They span 31 kJ/mol, or 11% of ωB97M-V's.", "its_parts_kJ_per_mol": {"ωB97M-V electronic energy": 295.2, "spin–orbit shift": 0.0, "PBE0-D3(BJ) zero-point energy": -13.6, "heating to 298 K": 2.4}, "PBE0-D3(BJ)_entropy_at_298_K_J_per_mol_K": 184, "ωB97M-V_Gibbs_energy_at_1_bar_kJ_per_mol": {"298 K": 229, "500 K": 191, "700 K": 154}, "D3(BJ)_dispersion's_part_of_PBE0's_value_kJ_per_mol": 17.1}, "the_broken_bond_in_PBE0-D3(BJ)": {"ligand": "NMe2", "distances_Å": {"Ti–N": 1.886}, "bond_order": 0.99, "relaxed_force_constant_N_per_m": 320, "ligand's_intrinsic_charge_e": -0.3, "ligand's_Bader_charge_e": -0.49, "electronic_energy_to_part_the_unrelaxed_fragments_kJ_per_mol": 339, "their_relaxation_afterwards_kJ_per_mol": {"the rest": -39, "the ligand": -1}}, "ceilings_on_the_rate": {"method": "A rough ceiling, as no path was searched: the equilibrium constant, times the rate at which the two products would rejoin if every collision of hard spheres 5 Å across did so, and at most kT/h. A barrier to rejoining, a change of spin or the need to line up makes the real rate lower, perhaps by powers of ten. It's the forward rate alone, in the high-pressure limit, so a small molecule at a reactor's pressure can be far slower, and a surface far faster. The rates aren't checked against measurements, and an error of 10 kJ/mol changes one 8-fold at 300 °C. The methods share their entropies, whose error can be tenfold too, and isn't in the spread.", "200 °C": {"log10_of_the_rate_per_s": {"ωB97M-V": -11.8, "PBE0-D3(BJ)": -12.2, "r²SCAN-D4": -13.6, "ωB97M(2)": -14.4, "CCSD(T)": -15.3}, "spread_across_methods_in_powers_of_ten": 3.4, "in_ωB97M-V": {"set_by": "the products' parting", "ΔH_kJ_per_mol": 283, "log10_of_the_prefactor_of_exp(−ΔH/RT)_per_s": 19.4}}, "300 °C": {"log10_of_the_rate_per_s": {"ωB97M-V": -6.4, "PBE0-D3(BJ)": -6.7, "r²SCAN-D4": -7.9, "ωB97M(2)": -8.5, "CCSD(T)": -9.2}, "spread_across_methods_in_powers_of_ten": 2.8, "in_ωB97M-V": {"set_by": "the products' parting", "ΔH_kJ_per_mol": 282, "log10_of_the_prefactor_of_exp(−ΔH/RT)_per_s": 19.3}}, "400 °C": {"log10_of_the_rate_per_s": {"ωB97M-V": -2.6, "PBE0-D3(BJ)": -2.8, "r²SCAN-D4": -3.8, "ωB97M(2)": -4.3, "CCSD(T)": -5.0}, "spread_across_methods_in_powers_of_ten": 2.4, "in_ωB97M-V": {"set_by": "the products' parting", "ΔH_kJ_per_mol": 281, "log10_of_the_prefactor_of_exp(−ΔH/RT)_per_s": 19.2}}}, "species": [{"species": "Ti(NMe2)2(OH)2", "name": "bis(dimethylamido)dihydroxotitanium", "formula": "C4H14N2O2Ti", "spin": "singlet", "starts_relaxed": {"by the learned potential": 32, "by DFT, until clearly higher": 3}, "in_PBE0-D3(BJ)": {"bonds_to_the_centre": [{"ligand": "NMe2", "count": 2, "distances_Å": {"Ti–N": 1.879}, "bond_order": 1.03, "relaxed_force_constant_N_per_m": 333, "ligand's_intrinsic_charge_e": -0.27}, {"ligand": "OH", "count": 1, "distances_Å": {"Ti–O": 1.829}, "bond_order": 0.91, "relaxed_force_constant_N_per_m": 309, "ligand's_intrinsic_charge_e": -0.45}, {"ligand": "OH", "count": 1, "distances_Å": {"Ti–O": 1.818}, "bond_order": 0.95, "relaxed_force_constant_N_per_m": 327, "ligand's_intrinsic_charge_e": -0.43}], "angles_degrees": {"N–Ti–N": [106], "N–Ti–O": [107, 109, 110, 111], "O–Ti–O": [113]}, "centre's_charge_e": {"intrinsic": 1.44, "Bader": 2.22}, "dipole_moment_D": 1.01, "highest_filled_level_eV": -6.14, "orbital_gap_eV": 5.53, "zero_point_energy_kJ_per_mol": 496.6, "entropy_at_298_K_J_per_mol_K": 500, "strongest_harmonic_infrared_bands_[cm⁻¹,km/mol]": [[712, 198], [745, 173], [996, 232], [2974, 312], [3954, 279]], "atoms_Å": "Ti 0.000 0.000 0.000; C -2.436 -0.217 1.553; N -1.793 0.383 0.411; C -2.659 1.253 -0.340; H -2.769 0.546 2.270; H -3.319 -0.799 1.255; H -1.752 -0.890 2.073; H -2.142 1.646 -1.217; H -2.997 2.104 0.268; H -3.556 0.722 -0.686; C 0.623 2.282 1.878; N 1.025 1.157 1.080; C 2.439 0.885 1.167; H 0.867 2.129 2.939; H 1.130 3.204 1.560; H -0.452 2.441 1.797; H 2.748 0.683 2.202; H 3.038 1.731 0.800; H 2.706 0.006 0.574; O 0.431 -1.715 0.467; H 0.547 -2.476 -0.100; O 0.289 0.352 -1.760; H 0.891 0.953 -2.193"}}, {"species": "Ti(NMe2)(OH)2", "name": "(dimethylamido)dihydroxotitanium", "formula": "C2H8NO2Ti", "spin": "doublet", "⟨S²⟩_in_ωB97M-V": 0.753, "starts_relaxed": {"by the learned potential": 32, "by DFT, until clearly higher": 1}, "in_PBE0-D3(BJ)": {"bonds_to_the_centre": [{"ligand": "NMe2", "count": 1, "distances_Å": {"Ti–N": 1.892}, "bond_order": 1.02, "relaxed_force_constant_N_per_m": 321, "ligand's_intrinsic_charge_e": -0.32}, {"ligand": "OH", "count": 2, "distances_Å": {"Ti–O": 1.809}, "bond_order": 0.95, "relaxed_force_constant_N_per_m": 324, "ligand's_intrinsic_charge_e": -0.46}], "angles_degrees": {"N–Ti–O": [116], "O–Ti–O": [129]}, "centre's_charge_e": {"intrinsic": 1.24, "Bader": 1.86}, "centre's_intrinsic_spin_population": 1.09, "dipole_moment_D": 0.86, "highest_filled_level_eV": -5.12, "orbital_gap_eV": 4.27, "zero_point_energy_kJ_per_mol": 280.3, "entropy_at_298_K_J_per_mol_K": 405, "strongest_harmonic_infrared_bands_[cm⁻¹,km/mol]": [[267, 160], [713, 200], [774, 236], [2980, 203], [4007, 393]], "atoms_Å": "Ti 0.000 0.000 0.000; C -0.393 0.002 2.921; N -0.690 -0.615 1.652; C -1.569 -1.751 1.780; H -1.308 0.359 3.415; H 0.274 0.855 2.790; H 0.093 -0.707 3.606; H -1.128 -2.527 2.420; H -1.772 -2.194 0.804; H -2.531 -1.463 2.229; O -0.514 -0.940 -1.458; H -0.524 -1.128 -2.391; O 1.087 1.444 0.095; H 1.649 2.113 -0.281"}}, {"species": "NMe2", "name": "dimethylaminyl radical", "formula": "C2H6N", "smiles": "C[N]C", "spin": "doublet", "⟨S²⟩_in_ωB97M-V": 0.754}], "notes_on_the_results": {"doubts": ["ωB97M-V's reaction energy is 31 kJ/mol below CCSD(T)'s 326 (both electronic), so the main value is unsure."]}, "run_times": ["search over shapes, conformers and spins, with the learned potential OrbMol-v2, 3 runs (9 to 23 atoms): 11 to 271 s each on 4 vCPUs (AMD EPYC).", "PBE0-D3(BJ) relaxations and vibrations, in the DFT code, 2 runs (14 to 23 atoms): 159 to 443 s each on 8 vCPUs (AMD EPYC).", "single points in four functionals, with PBE0's charges and bond orders, in the DFT code, 2 runs (14 to 23 atoms): 127 to 256 s each on 8 vCPUs (AMD EPYC, Intel Xeon).", "PBE0-D3(BJ) relaxations and vibrations, in the DFT code (9 atoms): 16 s on 4 vCPUs (AMD EPYC).", "single points in four functionals, with PBE0's charges and bond orders, in the DFT code (9 atoms): 31 s on 4 vCPUs (AMD EPYC).", "CCSD(T) in a triple-zeta basis, and MP2 in a quadruple-zeta one, in the DFT code (23 atoms): 21 s on one H200.", "CCSD(T) in a triple-zeta basis, and MP2 in a quadruple-zeta one, in the DFT code (14 atoms): 725 s on 16 vCPUs (Intel Xeon).", "CCSD(T) in a triple-zeta basis, and MP2 in a quadruple-zeta one, in the DFT code (9 atoms): 28 s on 8 vCPUs (AMD EPYC).", "PBE0-D3(BJ) single points of the two unrelaxed fragments, in the DFT code (14 atoms): 12 s on 8 vCPUs (AMD EPYC)."]}